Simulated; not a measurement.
{"formula": "Cs2Rb2BeSb2", "space_group": "R-3m", "property": "band gap", "method": {"name": "HSE06, without phonons or spin–orbit coupling, but for the values that name the coupling", "program": "dft", "known_error": "In our tests on 150 semiconductors to which it gave 1 to 4 eV, HSE06 missed the measured gap by 0.3 eV on average, and was up to about 1 eV too narrow in ionic ones."}, "notes": ["The change that spin–orbit coupling makes to the gap is from HSE06 made self-consistent with it.", "In our tests on 16 gaps under 4 eV, HSE06 with the coupling was 0.2 eV narrower than measured on average, and it can be 1 eV narrower in an ionic crystal.", "Coordinates of k are in the reciprocal axes of the conventional cell."], "values": {"band_gap_eV": 1.53, "gap_type": "indirect", "valence_top_at": "zone-boundary point k = (0.5, 0, 0.5)", "conduction_bottom_at": "Γ", "least_direct_gap_eV": 1.65, "least_direct_gap_at": "Γ", "band_gap_with_spin_orbit_eV": 1.47, "gap_type_with_spin_orbit": "direct, or nearly so", "least_direct_gap_with_spin_orbit_eV": 1.47}, "structure": {"cell": {"a": 6.189, "c": 29.685}, "sites": [["Cs", "6c", 0, 0, 0.2063], ["Rb", "6c", 0, 0, 0.3665], ["Be", "3a", 0, 0, 0], ["Sb", "6c", 0, 0, 0.0764]], "relaxed_in": "r²SCAN+rVV10", "starting_structure": "a calculated one from the Open Quantum Materials Database"}, "ground_state": {"method": "r²SCAN+rVV10", "program": "dft", "energy_above_hull_meV_per_atom": 9, "band_gap_eV": 1.23, "band_gap_with_spin_orbit_eV": 1.21, "magnetic_order": "none"}, "run_times": {"this_property": ["HSE06 single point with band energies, 2 runs (7 atoms): 6 s (16 k-points, bands at 1 k-point) and 10 s (49 k-points, bands at 4 k-points) on 16 vCPUs (AMD EPYC).", "HSE06+SOC single point with band energies (7 atoms, 16 k-points, bands at 1 k-point): 31 s on 16 vCPUs (AMD EPYC).", "Together these used 13 vCPU-minutes."]}}